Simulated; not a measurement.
{"material": "amorphous Ti₀.₈Zr₀.₂O₂ on GaAs", "family": "amorphous insulators on silicon, germanium and other cubic channels", "design": {"channel": "GaAs", "host": "Ti", "guest": "Zr", "share": 0.2, "nitrogen": 0}, "what": "one cell of amorphous Ti₀.₈Zr₀.₂O₂", "formula": "Ti28Zr7O70", "method": "Quenched from the melt with the learned potential PET-MAD, which also gave the vibrations, and relaxed with its cell in r²SCAN (our DFT code). The gap with vibrations is from one snapshot, so its difference from the gap at rest is noisy. A gap is at Γ. It passes over one filled level for every 20 anions, and up to as many empty ones that are spread over fewer than ten atoms. The number of empty levels that are passed over is 1 in r²SCAN, 0 in HSE06, and in dielectric-dependent PBE0 0 at rest and 2 in the snapshot. So those four gaps may not all end on the same level. With no empty level passed over in each, and the same filled ones, the gaps would be 3.41, 4.62, 5.01 and 4.50 eV. Our DFT code is version 0.2.0, and VASP is version 6.6.1, in our patched build r10. PET-MAD gives forces in two ways, as the gradient of its energy and by a quicker direct prediction, which needn't agree with it. This cell was quenched with the gradient, and the glasses in the method's own check against measurements with the direct forces. The optical permittivity is from r²SCAN in VASP.", "check_against_measurements": {"summary": "This method failed its check, against internal photoemission from one group on 12 channels and photoemission from seven groups on silicon. Between channels, a change in the insulator's conduction edge over the channel's valence edge was 0.68 eV off (root mean square), where 0.5 was allowed and predicting no change gives 0.70. A change of insulator was 0.69 eV off for electrons, against 0.64, and 0.87 for holes, against 0.92. Without silica, both were about twice as far off as predicting no change. Against internal photoemission, the conduction edges of insulators other than silica lay 0.5 eV too low on silicon, on average, and 0.5 eV too high on germanium. Barriers for holes were 0.7 eV too high on average, and Al₂O₃'s and HfO₂'s on silicon 0.9 to 2.3 eV too high. Nine of the alloy channels weren't compared, SiGe among them. The channel's gap, which the barrier for electrons subtracts, is unchecked, as are the density, the permittivity and the bonds.", "properties": {}}, "caveats": ["By our own rule, a cell is partly crystallised if its cations' strongest Bragg peak is over half a perfect crystal's. Glassy ones have 0.15 to 0.4 of it, and some lie between.", "The hybrid's gaps of these glasses can miss those of real films by about 2 eV either way. Silica's is 9.9 eV against a measured 8.9 (Afanas'ev and Stesmans, 2000)."], "quench_ps": 13.8, "partly_crystallised": false, "density_g_cm3": 3.743, "optical_permittivity_zz": 4.737, "gap_ev": {"r2scan": 3.52, "hse06": 4.622, "dielectric_dependent_pbe0": 5.012, "dielectric_dependent_pbe0_with_vibrations": 4.741}, "cations": {"Ti": {"anions_around": 5.321, "median_bond_angstrom": 1.935}, "Zr": {"anions_around": 6.714, "median_bond_angstrom": 2.134}}, "largest_force_left_ev_angstrom": 0.026, "structure_from_learned_potential": {"lattice_angstrom": [[11.325, 0.0, 0.0], [0.0, 11.325, 0.0], [0.0, 0.0, 11.325]], "sites_fractional": [["Ti", 0.7481, 0.9328, 0.8524], ["O", 0.3705, 0.0712, 0.641], ["O", 0.223, 0.1018, 0.8945], ["Ti", 0.3686, 0.0103, 0.4832], ["O", 0.0248, 0.7937, 0.9826], ["O", 0.3968, 0.2764, 0.0174], ["O", 0.1008, 0.7372, 0.5786], ["O", 0.765, 0.0871, 0.7626], ["O", 0.9917, 0.5221, 0.9442], ["O", 0.6003, 0.2382, 0.8481], ["O", 0.8269, 0.6002, 0.0681], ["O", 0.3087, 0.3765, 0.5105], ["O", 0.6214, 0.3743, 0.1137], ["O", 0.189, 0.6317, 0.7703], ["Zr", 0.1636, 0.8189, 0.4305], ["Ti", 0.1176, 0.3461, 0.5555], ["Zr", 0.7355, 0.2644, 0.1835], ["O", 0.9023, 0.9271, 0.1605], ["Ti", 0.7992, 0.6015, 0.4433], ["Ti", 0.9336, 0.5364, 0.1699], ["O", 0.3535, 0.2677, 0.7864], ["Ti", 0.0324, 0.8253, 0.1386], ["Ti", 0.9826, 0.8367, 0.8311], ["O", 0.6179, 0.8854, 0.7684], ["O", 0.3243, 0.6747, 0.5725], ["O", 0.8047, 0.7814, 0.8937], ["O", 0.9174, 0.9818, 0.9066], ["Ti", 0.6753, 0.2112, 0.7101], ["O", 0.8857, 0.3699, 0.2051], ["O", 0.5122, 0.3992, 0.7043], ["O", 0.7142, 0.2424, 0.3706], ["O", 0.1275, 0.2848, 0.3894], ["Ti", 0.4947, 0.6594, 0.549], ["Ti", 0.037, 0.5937, 0.6455], ["O", 0.7388, 0.3595, 0.6595], ["Zr", 0.0501, 0.2811, 0.2262], ["O", 0.9585, 0.3232, 0.5318], ["O", 0.0569, 0.6679, 0.1735], ["O", 0.5145, 0.8008, 0.4853], ["Ti", 0.4707, 0.3336, 0.8646], ["Ti", 0.3138, 0.8882, 0.1766], ["O", 0.0289, 0.8644, 0.3291], ["Ti", 0.8039, 0.3248, 0.5081], ["Ti", 0.2261, 0.2219, 0.9998], ["Ti", 0.5807, 0.9852, 0.121], ["Zr", 0.9287, 0.0729, 0.0538], ["O", 0.0722, 0.4453, 0.7202], ["Ti", 0.2963, 0.293, 0.3359], ["O", 0.1956, 0.224, 0.6308], ["O", 0.7497, 0.987, 0.3895], ["Zr", 0.1991, 0.0568, 0.7253], ["Ti", 0.6572, 0.1185, 0.4501], ["Ti", 0.8503, 0.6234, 0.908], ["Ti", 0.1271, 0.4971, 0.8753], ["O", 0.2247, 0.6698, 0.3535], ["O", 0.1289, 0.8836, 0.77], ["O", 0.2334, 0.9277, 0.5586], ["O", 0.162, 0.9223, 0.1353], ["O", 0.4523, 0.5528, 0.4411], ["O", 0.6294, 0.1134, 0.1962], ["O", 0.4499, 0.3063, 0.2776], ["O", 0.7546, 0.4472, 0.4248], ["O", 0.0871, 0.4502, 0.1701], ["O", 0.7313, 0.746, 0.403], ["O", 0.4696, 0.4856, 0.93], ["O", 0.1756, 0.3498, 0.9289], ["O", 0.3214, 0.735, 0.1371], ["O", 0.7802, 0.1529, 0.5602], ["Ti", 0.3985, 0.6076, 0.006], ["O", 0.134, 0.511, 0.522], ["O", 0.7355, 0.5446, 0.8272], ["O", 0.566, 0.1905, 0.5835], ["O", 0.5904, 0.8622, 0.2275], ["O", 0.2681, 0.4586, 0.3129], ["O", 0.5183, 0.6426, 0.7224], ["O", 0.3059, 0.9139, 0.3441], ["O", 0.9023, 0.5912, 0.5632], ["O", 0.6563, 0.5873, 0.5679], ["O", 0.674, 0.9722, 0.9893], ["O", 0.4058, 0.5251, 0.149], ["O", 0.2354, 0.2512, 0.19], ["O", 0.4186, 0.9835, 0.1026], ["O", 0.8766, 0.8971, 0.7033], ["Ti", 0.6281, 0.8619, 0.3809], ["Ti", 0.4661, 0.372, 0.1356], ["O", 0.8913, 0.5912, 0.3108], ["O", 0.8075, 0.1897, 0.0448], ["O", 0.2391, 0.5741, 0.9917], ["O", 0.3616, 0.8363, 0.758], ["Ti", 0.5029, 0.7821, 0.806], ["O", 0.34, 0.1587, 0.4358], ["Ti", 0.2316, 0.7611, 0.6933], ["Ti", 0.9143, 0.9905, 0.3409], ["Zr", 0.2171, 0.5795, 0.1883], ["Ti", 0.6375, 0.5085, 0.705], ["O", 0.4869, 0.7345, 0.9564], ["O", 0.0259, 0.0961, 0.7098], ["O", 0.9352, 0.1326, 0.26], ["O", 0.9604, 0.017, 0.4882], ["Ti", 0.8976, 0.0427, 0.6433], ["O", 0.9629, 0.6765, 0.7784], ["O", 0.5303, 0.0118, 0.4327], ["Zr", 0.3887, 0.2548, 0.6146], ["Ti", 0.2896, 0.5446, 0.4558], ["O", 0.0692, 0.1837, 0.0671]]}, "structure_after_r2scan": {"lattice_angstrom": [[11.034, 0.179, -0.008], [0.179, 11.203, -0.288], [-0.008, -0.288, 11.131]], "sites_fractional": [["Ti", 0.7471, 0.9225, 0.815], ["O", 0.4047, 0.0678, 0.6274], ["O", 0.235, 0.1026, 0.9125], ["Ti", 0.384, 0.9957, 0.4774], ["O", 0.9932, 0.76, 0.9848], ["O", 0.3849, 0.3219, 0.0251], ["O", 0.1113, 0.7382, 0.6035], ["O", 0.7769, 0.0817, 0.7492], ["O", 0.9589, 0.492, 0.9604], ["O", 0.6227, 0.2504, 0.8841], ["O", 0.8011, 0.6116, 0.077], ["O", 0.3341, 0.3875, 0.5122], ["O", 0.6084, 0.4037, 0.1062], ["O", 0.2663, 0.6597, 0.81], ["Zr", 0.152, 0.8306, 0.4515], ["Ti", 0.1459, 0.3531, 0.5558], ["Zr", 0.6972, 0.2617, 0.1784], ["O", 0.8924, 0.9183, 0.1675], ["Ti", 0.7678, 0.5811, 0.4605], ["Ti", 0.9059, 0.5255, 0.1758], ["O", 0.3856, 0.2338, 0.7898], ["Ti", 0.0329, 0.8072, 0.1348], ["Ti", 0.9891, 0.827, 0.8328], ["O", 0.6274, 0.8818, 0.7158], ["O", 0.3358, 0.6816, 0.573], ["O", 0.7958, 0.7738, 0.8679], ["O", 0.9174, 0.9692, 0.9118], ["Ti", 0.6902, 0.2228, 0.734], ["O", 0.867, 0.3606, 0.2096], ["O", 0.5381, 0.3753, 0.7095], ["O", 0.7198, 0.2153, 0.3563], ["O", 0.1571, 0.291, 0.3906], ["Ti", 0.5135, 0.6862, 0.5417], ["Ti", 0.038, 0.5937, 0.6324], ["O", 0.7938, 0.3278, 0.6822], ["Zr", 0.0445, 0.2812, 0.2419], ["O", 0.9803, 0.3338, 0.5148], ["O", 0.0243, 0.6533, 0.1829], ["O", 0.4723, 0.8383, 0.4712], ["Ti", 0.4779, 0.3303, 0.8783], ["Ti", 0.2584, 0.9229, 0.1762], ["O", 0.041, 0.849, 0.31], ["Ti", 0.8265, 0.3047, 0.5198], ["Ti", 0.2173, 0.2323, 0.0092], ["Ti", 0.5528, 0.9641, 0.0972], ["Zr", 0.9438, 0.0622, 0.0647], ["O", 0.0943, 0.4496, 0.7083], ["Ti", 0.322, 0.2817, 0.329], ["O", 0.2243, 0.2279, 0.6312], ["O", 0.761, 0.95, 0.3881], ["Zr", 0.2386, 0.0656, 0.7333], ["Ti", 0.682, 0.1019, 0.4503], ["Ti", 0.8449, 0.623, 0.9238], ["Ti", 0.0982, 0.4912, 0.8813], ["O", 0.2224, 0.6722, 0.359], ["O", 0.1369, 0.8798, 0.7935], ["O", 0.2461, 0.931, 0.5748], ["O", 0.1146, 0.9693, 0.1142], ["O", 0.4726, 0.5753, 0.429], ["O", 0.6012, 0.1015, 0.1529], ["O", 0.4806, 0.3059, 0.2665], ["O", 0.7431, 0.4228, 0.4485], ["O", 0.0779, 0.4463, 0.1931], ["O", 0.6643, 0.7216, 0.4398], ["O", 0.4645, 0.5062, 0.8828], ["O", 0.1646, 0.3443, 0.9111], ["O", 0.2189, 0.769, 0.1403], ["O", 0.8358, 0.1294, 0.5296], ["Ti", 0.3643, 0.6223, 0.9552], ["O", 0.1461, 0.5179, 0.5108], ["O", 0.7225, 0.5431, 0.8397], ["O", 0.6052, 0.1851, 0.5853], ["O", 0.5882, 0.8496, 0.2098], ["O", 0.3057, 0.4583, 0.2897], ["O", 0.5047, 0.688, 0.7316], ["O", 0.2726, 0.9379, 0.3454], ["O", 0.894, 0.6008, 0.5618], ["O", 0.6408, 0.5749, 0.5977], ["O", 0.6104, 0.936, 0.9366], ["O", 0.3874, 0.5716, 0.1163], ["O", 0.2442, 0.2292, 0.1905], ["O", 0.3874, 0.9781, 0.1017], ["O", 0.8911, 0.8828, 0.699], ["Ti", 0.6136, 0.8596, 0.367], ["Ti", 0.454, 0.4162, 0.1519], ["O", 0.8437, 0.5853, 0.3156], ["O", 0.803, 0.1692, 0.0666], ["O", 0.1984, 0.5679, 0.9949], ["O", 0.3648, 0.8972, 0.7744], ["Ti", 0.5062, 0.8342, 0.8262], ["O", 0.3697, 0.1622, 0.4317], ["Ti", 0.2569, 0.7744, 0.7106], ["Ti", 0.9241, 0.9734, 0.3353], ["Zr", 0.2026, 0.5821, 0.188], ["Ti", 0.5927, 0.5363, 0.7473], ["O", 0.4527, 0.755, 0.9608], ["O", 0.0552, 0.0897, 0.7052], ["O", 0.9634, 0.116, 0.2776], ["O", 0.0007, 0.9576, 0.4939], ["Ti", 0.9285, 0.0283, 0.6365], ["O", 0.9959, 0.6463, 0.7931], ["O", 0.5453, 0.0192, 0.4048], ["Zr", 0.417, 0.2536, 0.6073], ["Ti", 0.3068, 0.5537, 0.449], ["O", 0.0564, 0.2077, 0.0685]]}, "run_times": ["r²SCAN and HSE06 on the channel's crystal in our DFT code (8 atoms): 46 s on 16 vCPUs (Intel Xeon).", "melt and quench of the insulator on the channel with PET-MAD, 10 runs (235 atoms): 598 to 2,184 s each on 16 vCPUs (AMD EPYC, Intel Xeon).", "r²SCAN relaxation of the stack in our DFT code, 10 runs (235 atoms): 234 to 492 s each on 16 vCPUs (AMD EPYC, Intel Xeon).", "melt, quench and vibrations of the glass with PET-MAD, on its energy's gradient, 6 runs (105 atoms): 2,030 to 4,147 s each on 4 vCPUs (AMD EPYC, Intel Xeon).", "r²SCAN relaxation of the glass in our DFT code, 6 runs (105 atoms): 152 to 513 s each on 16 vCPUs (AMD EPYC, Intel Xeon).", "levels of the glass in our DFT code, once with HSE06 and twice with dielectric-dependent PBE0, 6 runs (105 atoms): 256 to 334 s each on 16 vCPUs (AMD EPYC)."]}